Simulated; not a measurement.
{"formula": "LaIr2Zn9", "space_group": "I4_1/amd", "property": "relaxed structure and formation energy", "method": {"name": "r²SCAN", "program": "dft", "known_error": "On alloys and other crystals with few anions or none in our tests, it missed measured formation enthalpies by 0.05 eV per atom and volumes by 1.5% on average. Its competing phases and elements may have used any of our builds. Put on one zero, their energies agreed within 0.13 meV per atom in nine of ten, but about one magnetic run in fifty ended in another state."}, "notes": ["A learned potential took the relaxation's first steps, and DFT finished it. No distortion of lower symmetry was looked for, except any that an order of spins or orbitals brings, so the crystal may be unstable against one.", "The values with spin–orbit coupling rest on a further run, with no atom moved. All the others leave it out.", "The hull is built from a list of measured and predicted phases of these elements, in the same method. Most of those were relaxed by a learned potential and then loosely by DFT, which in a few left the potential's cell as it was.", "In our tests the cohesive energies of 22 transition metals missed by 0.4 eV per atom on average, and a compound carries its elements' errors in proportion.", "The states at the Fermi level are averaged over about 0.1 eV.", "A label such as Zn1 counts that element's sites, in the structure's order.", "The formation energy is relative to double hcp La, fcc Ir and hcp Zn.", "Our list of phases has no other structure of this formula, so none was compared."], "values": {"formation_energy_eV_per_atom": -0.358, "energy_above_hull_meV_per_atom": 0, "cohesive_energy_eV_per_atom": 2.98, "band_gap_eV": 0.0, "states_at_fermi_level_per_eV_per_atom": 0.41, "unenhanced_sommerfeld_coefficient_mJ_per_K2_per_mol_of_atoms": 0.97, "density_g_per_cm3": 9.68, "volume_Å3_per_atom": 15.9, "magnetic_order": "none", "formation_energy_with_spin_orbit_eV_per_atom": -0.354, "band_gap_with_spin_orbit_eV": 0.0, "states_at_fermi_level_with_spin_orbit_per_eV_per_atom": 0.44, "dimensions_of_bonding": 3, "is_polar": false, "nearest_neighbours_Å": {"Ir–Zn": 2.57, "La–Zn": 3.32}, "neighbours": {"La": "18 Zn (8 at 3.32, 8 at 3.36 and 2 at 3.45 Å) and 4 Ir at 3.69 Å", "Ir": "10 Zn (4 at 2.57, 4 at 2.60 and 2 at 2.77 Å) and 2 La at 3.69 Å", "Zn1": "4 Ir at 2.77 Å, 8 Zn at 2.86 Å and 2 La at 3.45 Å", "Zn2": "2 Ir at 2.57 and 2.60 Å, 8 Zn at 2.58 to 2.92 Å and 2 La at 3.32 and 3.36 Å"}, "lowest_mixture_of_other_formulas": [{"formula": "LaZn11", "space_group": "I4_1/amd", "share_of_atoms": 0.375, "formation_energy_eV_per_atom": -0.268, "structure_is_from": "the Materials Project"}, {"formula": "IrZn4", "space_group": "C2/c", "share_of_atoms": 0.312, "formation_energy_eV_per_atom": -0.25, "structure_is_by_analogy": true}, {"formula": "LaIr2Zn3", "space_group": "P6/mmm", "share_of_atoms": 0.312, "formation_energy_eV_per_atom": -0.569, "structure_is_from": "Alexandria"}], "energy_above_that_mixture_meV_per_atom": -2}, "structure": {"origin_choice": 2, "cell": {"a": 10.513, "c": 6.905}, "sites": [["La", "4a", 0, 0.75, 0.125], ["Ir", "8d", 0, 0, 0.5], ["Zn", "4b", 0, 0.25, 0.375], ["Zn", "32i", 0.1228, 0.0425, 0.1846]], "relaxed_in": "r²SCAN", "before_relaxation": {"source": "a calculated one from the Alexandria database", "space_group": "I4_1/amd", "origin_choice": 2, "cell": {"a": 10.623, "c": 6.994}, "sites": [["La", "4a", 0, 0.75, 0.125], ["Ir", "8d", 0, 0, 0.5], ["Zn", "4b", 0, 0.25, 0.375], ["Zn", "32i", 0.1222, 0.0427, 0.1838]]}}, "notes_on_the_results": {"notes": ["The relaxed crystal is itself among the listed phases, one from Alexandria.", "No lower state came from starting with parallel or opposed spins."]}, "run_times": {"relaxation_and_ground_state": ["The learned potential PET-MAD, first guess at the structure, which DFT may not use (24 atoms): 12 s on 4 vCPUs (AMD EPYC).", "r²SCAN single point, 2 runs (24 atoms): 24 s (96 k-points, light settings) and 41 s (32 k-points, spin-polarised) on 4 vCPUs (Intel Xeon).", "r²SCAN single point, 10 runs: from 6 s (24 atoms, 96 k-points, spin-polarised, light settings) to 70 s (48 atoms, 48 k-points, spin-polarised, light settings) on 16 vCPUs, summing to 4.4 min.", "r²SCAN relaxation (24 atoms, 96 k-points, 5 steps): 22 s on 16 vCPUs (Intel Xeon).", "r²SCAN single point with band energies (24 atoms, 160 k-points, bands at 81 k-points): 15 s on 16 vCPUs (AMD EPYC).", "r²SCAN single point with density of states (24 atoms, 45 k-points, 360-point k-mesh for the density of states): 14 s on 16 vCPUs (Intel Xeon).", "r²SCAN+SOC single point with density of states (24 atoms, 45 k-points, 360-point k-mesh for the density of states): 42 s on 16 vCPUs (Intel Xeon).", "Together these used 1.7 vCPU-hours."]}}